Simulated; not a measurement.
{"defect": "a vacancy of As", "place": "0.8 Å into the In₀.₅Ga₀.₅As from interface 1, the (001) interface of In₀.₅Ga₀.₅As under InP", "stack": "In₀.₅Ga₀.₅As on InP(001)", "series": ["the As vacancy in a stack of In₀.₅Ga₀.₅As on InP(001), by its depth at interface 1, the (001) interface of In₀.₅Ga₀.₅As under InP"], "model": "The clean cell has 192 atoms and is 11.8 × 11.8 Å in the plane. It repeats 19 Å of In₀.₅Ga₀.₅As and 16 Å of InP, with no vacuum. The cell is a coherent (001) superlattice of 19 Å of In₀.₅Ga₀.₅As and 16 Å of InP, with InP's r²SCAN lattice constant in the plane (a = 5.907 Å). The In₀.₅Ga₀.₅As is stretched by 0.3%. An alloy is ordered, so that each site's four neighbours have their sublattice's mean composition, and its band edges differ somewhat from a random one's. Both interfaces have In–As bonds. It was built from the ideal lattices, and r²SCAN relaxed its atoms and its period.", "method": "Plane-wave PAW DFT in our DFT code, with waves that fade out about a cutoff of 510 eV and end at 561, the one k-point (¼, ¼, ¼) and 0.01 eV of Gaussian smearing. The meta-GGA r²SCAN and the screened hybrid HSE06 each relaxed all the atoms, at a fixed lattice. The learned potential PET-MAD, which knows no charge, relaxed 70 starts near this site and proposed 24 forms. Rough neutral single points, and then the relaxed states' orbitals, suggested which charges could be stable with the Fermi level between about -0.5 and 1.2 eV on HSE06's scale below. No charge past ±4 was tried, nor past ±2 in a cell that differs from the clean one only by an O atom or an added H. r²SCAN relaxed the likeliest forms, and some that were built by rule, with the charge +3, +2, +1, 0, −1, −2, −3 or −4. In each charge that it held, it also relaxed any new form among the lowest two that another learned potential found from those forms and 32 or more distortions. That search had two rounds, whose starts and forms are counted together, repeats included. The second had more and other distortions, and handed up to twice as many forms to r²SCAN. HSE06 relaxed the lowest of them and further starts, with the charge +3, +2, +1, 0, −1, −2 or −3. Each charge's lowest state was then solved again, in every functional, with a free spin and a search for lower electronic states. A charge counts only if it stays at the defect. Its periodic images are removed by this study's own solution of Komsa and Pasquarello's model, with a Gaussian charge and a fitted dipole between layers of calculated permittivity, lined up at the far atoms. As a check, HSE06 relaxed each state again in a cell of twice the area, without that search. A layer's band edges are calculated apart, in the same functional on a k-mesh, and lined up by the potential at its inner atoms. They are the bulk material's, and lack a thin layer's confinement, though a monolayer's are those of the lone sheet. A crystal's have r²SCAN's shift from spin–orbit coupling, which nothing else has, and a glass's lie in the tails of its bands. No energy has vibrations or temperature.", "known_errors": "Against 10 measured levels of dangling bonds at Si and SiC under SiO₂, HSE06 was 0.58 eV off on average (28% of the gap). That failed our check, as it did no better between like cases than predicting no change. On Si its +1/0 levels were on average 0.31 eV too low (28%), and its 0/−1 levels 0.13 eV too high (12%). On SiC those of a C adatom over a second-layer C, which may not be the measured centre, were 2.01 eV too high (62%). Against 46 measured levels of main-group defects in bulk crystals, placed in the middle of such stacks' channels, HSE06 gave a value for 43, and was 0.13 eV off on average (7% of the gap). That missed our marks, but beat predicting no change between like cases. Against 24 measured levels of transition metals placed likewise, HSE06 was 0.18 eV off on average (13% of the gap). That passed our check. Against 7 measured valence offsets of heterojunctions, HSE06 was 0.12 eV off on average (23% of their size). That missed our marks, but beat predicting no change between like cases. HSE06's isotropic hyperfine couplings were a median of 22% from 9 measured ones. That missed our marks, but beat predicting no change between like cases. This stack's HSE06 barrier for holes from In₀.₅Ga₀.₅As into InP, as a mean over its interfaces, is 0.11 eV (33%) over the median of 3 laboratories' measurements. A 4×4 k-mesh moved r²SCAN's formation energies of seven defects by up to 0.03 eV (about 1%) in a stack on Si that is 12 Å wide, and a Si vacancy's by 0.18 eV (about 5%) in one of 11 Å. The search for forms had one round unless the method says two, and it can miss a lower one, above all in a glass. After one round, a harder search put some charge over 0.1 eV lower in r²SCAN in 18 of 70 random defects, by 0.55 eV on average (19% of those formation energies) and up to 1.3. After two, a third round did so in 8 of 50 others, by 0.47 eV on average (23% of those formation energies) and up to 1.0. A state with fewer than two unpaired electrons had our DFT code's light search for lower electronic states, and its standard one lowered none of 180 such states. In 139 defects, VASP's r²SCAN levels on the same structures differed by 0.02 eV on average (0.8% of the first layer's HSE06 gap).", "notes": ["A cell of twice the area moves HSE06's energy of charge −2 by +0.18 eV and −3 by +0.24 eV, so the values aren't converged to better than that.", "At a level outside the gap of In₀.₅Ga₀.₅As, one of the two charges would in time give its carrier to those bands. It stays at the defect here, since this thin cell's gap is wider or its own atoms hold it."], "conventions": "Edges, levels and orbitals count from each functional's own valence edge of In₀.₅Ga₀.₅As, where that layer comes nearest to the defect. A formation energy has the Fermi level there, and exchanges atoms with grey As. A solid element has its r²SCAN structure, with rVV10 for As, a dense k-mesh, and no spin unless it's Cr, Mn, Fe, Co or Ni. Atoms keep their numbers in the clean stack. The near atoms' places count from the defect's centre, with z across the layers. Each is at its periodic image nearest that, so a bond may cross the cell's edge. An IAO charge is an atom's charge in our DFT code's intrinsic atomic orbitals. A distortion includes any shift of whole layers against each other, which so small a cell can exaggerate.", "the_site_in_the_clean_stack_in_HSE06": {"atoms": [{"atom": "As100", "bonds_angstrom": ["Ga 2.477", "In 2.618", "In 2.621", "In 2.627"], "bond_angles_degrees": [105.6, 106.2, 107.7, 110.0, 112.6, 114.2], "iao_charge": -0.22}], "distances_between_its_neighbours_angstrom": [4.18, 4.18, 4.2, 4.23, 4.25, 4.28]}, "band_edges_eV": {"HSE06": {"In₀.₅Ga₀.₅As": {"valence": 0.0, "conduction": 0.51}, "InP": {"valence": -0.46, "conduction": 0.86}}, "HISS": {"In₀.₅Ga₀.₅As": {"valence": 0.0, "conduction": 0.83}, "InP": {"valence": -0.5, "conduction": 1.2}}, "TASK": {"In₀.₅Ga₀.₅As": {"valence": 0.0, "conduction": 0.82}, "InP": {"valence": -0.47, "conduction": 1.31}}, "r²SCAN": {"In₀.₅Ga₀.₅As": {"valence": 0.0, "conduction": 0.19}, "InP": {"valence": -0.42, "conduction": 0.58}}, "G₀W₀ from HSE06, in the bulk crystal, on HSE06's scale, with no like correction to the defect's levels": {"known_error": "G₀W₀'s edges aren't shown to be better than the hybrids'. It has no vertex terms or vibrations, its gap of Si is 1.41 eV, or 26% over the 1.12 measured at room temperature, and a start from r²SCAN made seven crystals' gaps 6 to 15% narrower.", "In₀.₅Ga₀.₅As": {"valence": -0.54, "conduction": 0.13}, "InP": {"valence": -1.03, "conduction": 0.44}}}, "lowest held charges as the Fermi level rises through the gap of In₀.₅Ga₀.₅As": {"HSE06": ["+1"], "HISS": ["+1"], "TASK": ["+1", "−1"], "r²SCAN": ["+1"]}, "charge_transition_levels": [{"charges": "+3/+2", "eV": {"HSE06": -0.04, "HISS": 0.13, "TASK": -0.29, "r²SCAN": -0.31}, "against In₀.₅Ga₀.₅As": {"under the valence edge": ["HSE06", "TASK", "r²SCAN"], "in the gap": ["HISS"]}, "in_HSE06": {"both_charges_can_be_the_lowest": false, "mass_weighted_distortion_angstrom_root_u": 8.4, "from the edges of In₀.₅Ga₀.₅As, eV": {"over_valence": -0.04, "under_conduction": 0.55}, "from the edges of InP, eV": {"over_valence": 0.43, "under_conduction": 0.89}, "at the fixed atoms of charge +3": {"vertical_level_eV": 0.47, "relaxation_energy_eV": 0.5}, "eV in a cell of twice the area": 0.0}}, {"charges": "+3/+1", "eV": {"HSE06": -0.27, "HISS": -0.07, "TASK": -0.51, "r²SCAN": -0.52}, "against In₀.₅Ga₀.₅As": {"under the valence edge": ["HSE06", "HISS", "TASK", "r²SCAN"]}, "in_HSE06": {"both_charges_can_be_the_lowest": true, "mass_weighted_distortion_angstrom_root_u": 18.0, "from the edges of In₀.₅Ga₀.₅As, eV": {"over_valence": -0.27, "under_conduction": 0.78}, "from the edges of InP, eV": {"over_valence": 0.19, "under_conduction": 1.13}, "eV in a cell of twice the area": -0.24}}, {"charges": "+2/+1", "eV": {"HSE06": -0.5, "HISS": -0.27, "TASK": -0.73, "r²SCAN": -0.73}, "against In₀.₅Ga₀.₅As": {"under the valence edge": ["HSE06", "HISS", "TASK", "r²SCAN"]}, "in_HSE06": {"both_charges_can_be_the_lowest": false, "mass_weighted_distortion_angstrom_root_u": 10.9, "that without the shift of the whole In₀.₅Ga₀.₅As against the rest": 9.7, "from the edges of In₀.₅Ga₀.₅As, eV": {"over_valence": -0.5, "under_conduction": 1.02}, "from the edges of InP, eV": {"over_valence": -0.04, "under_conduction": 1.36}, "at the fixed atoms of charge +2": {"vertical_level_eV": 0.16, "relaxation_energy_eV": 0.66}, "eV in a cell of twice the area": -0.47}}, {"charges": "+1/0", "eV": {"HSE06": 0.69, "HISS": 0.86, "TASK": 0.52, "r²SCAN": 0.45}, "against In₀.₅Ga₀.₅As": {"over the conduction edge": ["HSE06", "HISS", "r²SCAN"], "in the gap": ["TASK"]}, "in_HSE06": {"both_charges_can_be_the_lowest": false, "mass_weighted_distortion_angstrom_root_u": 6.1, "that without the shift of the whole In₀.₅Ga₀.₅As against the rest": 5.5, "note": "The two charges differ in their bonds, so the distortion and any relaxation energy include that rebonding, which may have a barrier.", "from the edges of In₀.₅Ga₀.₅As, eV": {"over_valence": 0.69, "under_conduction": -0.17}, "from the edges of InP, eV": {"over_valence": 1.15, "under_conduction": 0.17}, "at the fixed atoms of charge +1": {"vertical_level_eV": 0.97, "relaxation_energy_eV": 0.28}, "at the fixed atoms of charge 0": {"vertical_level_eV": 0.46, "relaxation_energy_eV": 0.23}, "eV in a cell of twice the area": 0.67}}, {"charges": "+1/−1", "eV": {"HSE06": 0.63, "HISS": 0.86, "TASK": 0.51, "r²SCAN": 0.39}, "against In₀.₅Ga₀.₅As": {"over the conduction edge": ["HSE06", "HISS", "r²SCAN"], "in the gap": ["TASK"]}, "in_HSE06": {"both_charges_can_be_the_lowest": true, "mass_weighted_distortion_angstrom_root_u": 13.5, "note": "The two charges differ in their bonds, so the distortion and any relaxation energy include that rebonding, which may have a barrier.", "from the edges of In₀.₅Ga₀.₅As, eV": {"over_valence": 0.63, "under_conduction": -0.11}, "from the edges of InP, eV": {"over_valence": 1.09, "under_conduction": 0.23}, "eV in a cell of twice the area": 0.59}}, {"charges": "0/−1", "eV": {"HSE06": 0.57, "HISS": 0.86, "TASK": 0.49, "r²SCAN": 0.34}, "against In₀.₅Ga₀.₅As": {"over the conduction edge": ["HSE06", "HISS", "r²SCAN"], "in the gap": ["TASK"]}, "in_HSE06": {"both_charges_can_be_the_lowest": false, "mass_weighted_distortion_angstrom_root_u": 12.3, "note": "The two charges differ in their bonds, so the distortion and any relaxation energy include that rebonding, which may have a barrier.", "from the edges of In₀.₅Ga₀.₅As, eV": {"over_valence": 0.57, "under_conduction": -0.05}, "from the edges of InP, eV": {"over_valence": 1.03, "under_conduction": 0.29}, "at the fixed atoms of charge 0": {"vertical_level_eV": 1.11, "relaxation_energy_eV": 0.55}, "at the fixed atoms of charge −1": {"vertical_level_eV": 0.07, "relaxation_energy_eV": 0.5}, "eV in a cell of twice the area": 0.51}}, {"charges": "−1/−2", "eV": {"HSE06": 1.1, "HISS": 1.34, "TASK": 1.17, "r²SCAN": 0.83}, "against In₀.₅Ga₀.₅As": {"over the conduction edge": ["HSE06", "HISS", "TASK", "r²SCAN"]}, "in_HSE06": {"both_charges_can_be_the_lowest": true, "note": "The two charges differ in their bonds, so the distortion and any relaxation energy include that rebonding, which may have a barrier.", "from the edges of In₀.₅Ga₀.₅As, eV": {"over_valence": 1.1, "under_conduction": -0.58}, "from the edges of InP, eV": {"over_valence": 1.56, "under_conduction": -0.24}, "at the fixed atoms of charge −1": {"vertical_level_eV": 1.23, "relaxation_energy_eV": 0.13}, "at the fixed atoms of charge −2": {"vertical_level_eV": 0.94, "relaxation_energy_eV": 0.15}, "eV in a cell of twice the area": 1.28}}, {"charges": "−2/−3", "eV": {"HSE06": 1.24, "HISS": 1.42, "TASK": 1.23, "r²SCAN": 0.96}, "against In₀.₅Ga₀.₅As": {"over the conduction edge": ["HSE06", "HISS", "TASK", "r²SCAN"]}, "in_HSE06": {"both_charges_can_be_the_lowest": true, "mass_weighted_distortion_angstrom_root_u": 14.9, "note": "The two charges differ in their bonds, so the distortion and any relaxation energy include that rebonding, which may have a barrier.", "from the edges of In₀.₅Ga₀.₅As, eV": {"over_valence": 1.24, "under_conduction": -0.72}, "from the edges of InP, eV": {"over_valence": 1.7, "under_conduction": -0.38}, "at the fixed atoms of charge −3": {"vertical_level_eV": 0.88, "relaxation_energy_eV": 0.36}, "eV in a cell of twice the area": 1.3}}], "U = E(q+1) + E(q−1) − 2E(q), in eV, by q": {"+2": {"HSE06": -0.47, "HISS": -0.4, "TASK": -0.44, "r²SCAN": -0.42}, "+1": {"HSE06": 1.19, "HISS": 1.13, "TASK": 1.25, "r²SCAN": 1.18}, "0": {"HSE06": -0.12, "HISS": 0.0, "TASK": -0.03, "r²SCAN": -0.11}, "−1": {"HSE06": 0.53, "HISS": 0.48, "TASK": 0.68, "r²SCAN": 0.5}, "−2": {"HSE06": 0.14, "HISS": 0.09, "TASK": 0.06, "r²SCAN": 0.12}}, "charge_states": [{"charge": "+3", "formation_energy_eV": {"HSE06": 2.74, "HISS": 2.65, "r²SCAN": 3.4}, "in_HSE06": {"net_spin_moment_mu_B": 0, "atoms": [{"atom": "Ga95", "bonds_angstrom": {"As88": 2.405, "As83": 2.407, "As103": 2.415}, "bond_angles_degrees": [117.7, 119.4, 119.9], "iao_charge": 0.24, "iao_charge_in_the_clean_stack": 0.11}, {"atom": "In107", "bonds_angstrom": {"P118": 2.479, "P115": 2.487, "As101": 2.573}, "bond_angles_degrees": [117.3, 118.3, 120.0], "iao_charge": 0.41, "iao_charge_in_the_clean_stack": 0.28}, {"atom": "In92", "bonds_angstrom": {"As84": 2.564, "As86": 2.567, "As102": 2.567}, "bond_angles_degrees": [116.6, 117.8, 119.5], "iao_charge": 0.38, "iao_charge_in_the_clean_stack": 0.25}, {"atom": "In112", "bonds_angstrom": {"P116": 2.483, "P120": 2.491, "As104": 2.577}, "bond_angles_degrees": [117.9, 118.1, 119.0], "iao_charge": 0.42, "iao_charge_in_the_clean_stack": 0.29}], "distances_across_the_defect_angstrom": {"In107–In112": 4.97, "In92–In112": 5.06, "In107–In92": 5.07, "Ga95–In92": 5.08, "Ga95–In112": 5.21, "Ga95–In107": 5.22}, "largest_move_of_a_host_atom_angstrom": {"within 5 Å": 0.6, "beyond": 0.12}, "localised_orbitals": [{"eV": 0.48, "spin": "both", "filling": 0.0, "share_on_the_near_atoms": 0.72, "largest_shares": {"In107": 0.16, "In112": 0.16, "In92": 0.13, "Ga95": 0.08}}, {"eV": 1.24, "spin": "both", "filling": 0.0, "share_on_the_near_atoms": 0.39, "largest_shares": {"Ga95": 0.11, "In92": 0.06, "In89": 0.03, "In112": 0.02}}, {"eV": 1.37, "spin": "both", "filling": 0.0, "share_on_the_near_atoms": 0.44, "largest_shares": {"In92": 0.09, "Ga95": 0.09, "In112": 0.04, "In107": 0.02}}], "included_correction_for_periodic_images_eV": 0.31, "near_atoms_angstrom": {"Ga95": [1.74, 1.7, -1.85], "In107": [-1.84, 1.61, 1.95], "In92": [-1.85, -1.89, -1.72], "In112": [1.67, -1.9, 1.92], "As103": [2.82, 2.75, 0.04], "As88": [2.8, -0.15, -2.96], "As101": [-3.04, 2.75, -0.02], "As84": [0.11, -3.01, -2.93], "As83": [0.04, 2.95, -3.0], "P115": [-0.03, 2.87, 3.11], "As104": [2.84, -3.14, -0.02], "P120": [2.91, -0.09, 3.11], "As86": [-3.16, -0.08, -2.97], "P118": [-3.05, -0.19, 3.14], "P116": [-0.13, -3.09, 3.15], "As102": [-3.14, -3.2, 0.08], "In91": [-1.52, 4.37, -1.42]}}, "change of HSE06's formation energy in a cell of twice the area, eV": 0.0}, {"charge": "+2", "formation_energy_eV": {"HSE06": 2.7, "HISS": 2.78, "r²SCAN": 3.09}, "in_HSE06": {"net_spin_moment_mu_B": 1, "atoms": [{"atom": "Ga95", "bonds_angstrom": {"As88": 2.411, "As103": 2.412, "As83": 2.413}, "bond_angles_degrees": [117.3, 118.9, 119.6], "iao_charge": 0.23, "iao_charge_in_the_clean_stack": 0.11}, {"atom": "In107", "bonds_angstrom": {"P118": 2.518, "P115": 2.533, "As101": 2.629}, "bond_angles_degrees": [110.2, 110.3, 113.9], "iao_charge": 0.26, "iao_charge_in_the_clean_stack": 0.28}, {"atom": "In92", "bonds_angstrom": {"As102": 2.575, "As84": 2.585, "As86": 2.588}, "bond_angles_degrees": [113.9, 114.4, 117.2], "iao_charge": 0.32, "iao_charge_in_the_clean_stack": 0.25}, {"atom": "In112", "bonds_angstrom": {"P116": 2.521, "P120": 2.536, "As104": 2.635}, "bond_angles_degrees": [110.7, 110.8, 112.5], "iao_charge": 0.27, "iao_charge_in_the_clean_stack": 0.29}], "distances_across_the_defect_angstrom": {"In107–In112": 4.12, "In107–In92": 4.48, "In92–In112": 4.48, "Ga95–In107": 4.82, "Ga95–In112": 4.83, "Ga95–In92": 4.9}, "largest_move_of_a_host_atom_angstrom": {"within 5 Å": 0.55, "beyond": 0.1}, "hirshfeld_spins": {"In107": 0.23, "In112": 0.23, "In92": 0.09, "P118": 0.04}, "hyperfine_couplings_MHz": [{"atom": "In107", "isotope": "In-115", "isotropic": 460.8, "principal_values": [394.5, 397.0, 590.8]}, {"atom": "In112", "isotope": "In-115", "isotropic": 455.5, "principal_values": [391.3, 394.0, 581.4]}, {"atom": "P116", "isotope": "P-31", "isotropic": 22.0, "principal_values": [6.7, 8.5, 50.8]}, {"atom": "P118", "isotope": "P-31", "isotropic": 21.2, "principal_values": [5.9, 7.7, 50.1]}], "localised_orbitals": [{"eV": -0.63, "spin": "up", "filling": 1.0, "share_on_the_near_atoms": 0.63, "largest_shares": {"In107": 0.16, "In112": 0.15, "In92": 0.06, "P118": 0.04}}, {"eV": 0.14, "spin": "down", "filling": 0.0, "share_on_the_near_atoms": 0.75, "largest_shares": {"In107": 0.19, "In112": 0.19, "In92": 0.1, "Ga95": 0.04}}, {"eV": 1.03, "spin": "up", "filling": 0.0, "share_on_the_near_atoms": 0.57, "largest_shares": {"In92": 0.27, "As84": 0.05, "As86": 0.05, "As102": 0.05}}, {"eV": 1.14, "spin": "down", "filling": 0.0, "share_on_the_near_atoms": 0.46, "largest_shares": {"In92": 0.14, "Ga95": 0.11, "As102": 0.04, "In89": 0.04}}], "included_correction_for_periodic_images_eV": 0.14, "near_atoms_angstrom": {"In107": [-1.55, 1.29, 1.71], "In112": [1.36, -1.62, 1.69], "In92": [-1.73, -1.78, -1.55], "Ga95": [1.72, 1.68, -1.81], "As103": [2.83, 2.77, 0.04], "As101": [-3.0, 2.69, 0.02], "As88": [2.8, -0.15, -2.94], "As104": [2.78, -3.09, 0.03], "P115": [-0.05, 2.83, 3.06], "As84": [0.1, -2.99, -2.9], "As83": [0.04, 2.95, -2.98], "P120": [2.87, -0.11, 3.07], "As86": [-3.13, -0.09, -2.92], "P118": [-3.03, -0.18, 3.12], "P116": [-0.12, -3.07, 3.13], "As102": [-3.13, -3.2, 0.08], "In91": [-1.53, 4.35, -1.39]}}, "change of HSE06's formation energy in a cell of twice the area, eV": 0.03}, {"charge": "+1", "formation_energy_eV": {"HSE06": 2.2, "HISS": 2.51, "r²SCAN": 2.36}, "in_HSE06": {"net_spin_moment_mu_B": 0, "atoms": [{"atom": "Ga95", "bonds_angstrom": {"As103": 2.408, "As88": 2.409, "As83": 2.413}, "bond_angles_degrees": [117.3, 119.3, 119.3], "iao_charge": 0.23, "iao_charge_in_the_clean_stack": 0.11}, {"atom": "In107", "bonds_angstrom": {"P118": 2.561, "P115": 2.616, "As101": 2.671}, "bond_angles_degrees": [100.9, 104.6, 105.2], "iao_charge": 0.19, "iao_charge_in_the_clean_stack": 0.28}, {"atom": "In92", "bonds_angstrom": {"As102": 2.65, "As86": 2.701, "As84": 2.702}, "bond_angles_degrees": [99.4, 100.5, 103.0], "iao_charge": 0.16, "iao_charge_in_the_clean_stack": 0.25}, {"atom": "In112", "bonds_angstrom": {"P116": 2.542, "P120": 2.58, "As104": 2.656}, "bond_angles_degrees": [104.9, 107.7, 108.2], "iao_charge": 0.25, "iao_charge_in_the_clean_stack": 0.29}], "distances_across_the_defect_angstrom": {"In107–In92": 3.45, "In92–In112": 3.64, "In107–In112": 3.67, "Ga95–In92": 4.45, "Ga95–In107": 4.59, "Ga95–In112": 4.71}, "largest_move_of_a_host_atom_angstrom": {"within 5 Å": 0.58, "beyond": 0.14}, "localised_orbitals": [{"eV": 0.94, "spin": "both", "filling": 0.0, "share_on_the_near_atoms": 0.62, "largest_shares": {"In92": 0.18, "In112": 0.11, "In107": 0.07, "As86": 0.05}}, {"eV": 1.24, "spin": "both", "filling": 0.0, "share_on_the_near_atoms": 0.62, "largest_shares": {"In112": 0.13, "Ga95": 0.12, "In107": 0.09, "In92": 0.05}}, {"eV": 1.31, "spin": "both", "filling": 0.0, "share_on_the_near_atoms": 0.59, "largest_shares": {"Ga95": 0.12, "In107": 0.12, "In112": 0.06, "In92": 0.05}}], "included_correction_for_periodic_images_eV": 0.04, "near_atoms_angstrom": {"In92": [-1.38, -1.37, -1.04], "In107": [-1.43, 1.01, 1.44], "In112": [1.18, -1.56, 1.54], "Ga95": [1.74, 1.7, -1.81], "As103": [2.86, 2.79, 0.02], "P115": [-0.12, 2.71, 2.94], "As84": [0.04, -2.88, -2.77], "As101": [-2.98, 2.67, 0.03], "As88": [2.81, -0.14, -2.93], "P120": [2.79, -0.15, 2.99], "As86": [-3.02, -0.13, -2.79], "As104": [2.76, -3.07, 0.03], "As83": [0.04, 2.97, -2.97], "P118": [-3.02, -0.17, 3.06], "As102": [-3.05, -3.12, 0.04], "P116": [-0.13, -3.08, 3.1], "In91": [-1.53, 4.35, -1.37]}}, "change of HSE06's formation energy in a cell of twice the area, eV": 0.06}, {"charge": "0", "formation_energy_eV": {"HSE06": 2.89, "HISS": 3.38, "r²SCAN": 2.8}, "in_HSE06": {"net_spin_moment_mu_B": 1, "atoms": [{"atom": "Ga95", "bonds_angstrom": {"As103": 2.413, "As88": 2.414, "As83": 2.419}, "bond_angles_degrees": [117.4, 119.0, 119.3], "iao_charge": 0.24, "iao_charge_in_the_clean_stack": 0.11}, {"atom": "In107", "bonds_angstrom": {"P118": 2.596, "P115": 2.644, "As101": 2.774, "In112": 3.133}, "bond_angles_degrees": [96.3, 97.1, 100.1, 101.4, 103.0, 151.7], "iao_charge": 0.15, "iao_charge_in_the_clean_stack": 0.28}, {"atom": "In92", "bonds_angstrom": {"As102": 2.668, "As86": 2.68, "As84": 2.703}, "bond_angles_degrees": [101.7, 102.2, 102.3], "iao_charge": 0.1, "iao_charge_in_the_clean_stack": 0.25}, {"atom": "In112", "bonds_angstrom": {"P116": 2.585, "P120": 2.596, "As104": 2.757, "In107": 3.133}, "bond_angles_degrees": [98.8, 99.5, 100.3, 102.1, 106.5, 145.6], "iao_charge": 0.18, "iao_charge_in_the_clean_stack": 0.29}], "distances_across_the_defect_angstrom": {"In107–In112": 3.13, "In107–In92": 3.48, "In92–In112": 3.72, "Ga95–In92": 4.43, "Ga95–In107": 4.45, "Ga95–In112": 4.54}, "new_bonds_angstrom": {"In107–In112": 3.13}, "largest_move_of_a_host_atom_angstrom": {"within 5 Å": 0.62, "beyond": 0.13}, "hirshfeld_spins": {"In92": 0.3, "In112": 0.09, "In107": 0.07, "As86": 0.07}, "hyperfine_couplings_MHz": [{"atom": "In92", "isotope": "In-115", "isotropic": 3745.0, "principal_values": [3669.5, 3673.6, 3891.8]}, {"atom": "In112", "isotope": "In-115", "isotropic": 876.2, "principal_values": [845.4, 854.2, 928.9]}, {"atom": "In107", "isotope": "In-115", "isotropic": 168.2, "principal_values": [141.6, 155.1, 207.9]}, {"atom": "As86", "isotope": "As-75", "isotropic": 158.8, "principal_values": [137.4, 141.3, 197.7]}], "localised_orbitals": [{"eV": 0.47, "spin": "up", "filling": 1.0, "share_on_the_near_atoms": 0.69, "largest_shares": {"In92": 0.24, "In112": 0.09, "In107": 0.07, "As86": 0.06}}, {"eV": 1.11, "spin": "down", "filling": 0.0, "share_on_the_near_atoms": 0.62, "largest_shares": {"In92": 0.23, "In112": 0.08, "In107": 0.06, "As86": 0.05}}, {"eV": 1.37, "spin": "up", "filling": 0.0, "share_on_the_near_atoms": 0.44, "largest_shares": {"Ga95": 0.22, "Ga79": 0.03}}, {"eV": 1.4, "spin": "down", "filling": 0.0, "share_on_the_near_atoms": 0.43, "largest_shares": {"Ga95": 0.21, "Ga79": 0.03}}], "included_correction_for_periodic_images_eV": -0.01, "near_atoms_angstrom": {"In107": [-1.19, 0.88, 1.48], "In112": [1.07, -1.29, 1.58], "In92": [-1.45, -1.37, -1.16], "Ga95": [1.71, 1.68, -1.8], "As101": [-2.9, 2.57, 0.09], "As103": [2.84, 2.76, 0.04], "As104": [2.66, -2.98, 0.1], "As88": [2.79, -0.16, -2.93], "As84": [0.02, -2.93, -2.82], "P115": [-0.1, 2.76, 2.99], "As83": [0.02, 2.95, -2.97], "P120": [2.86, -0.13, 3.06], "As86": [-3.12, -0.15, -2.87], "P118": [-2.98, -0.16, 3.05], "P116": [-0.1, -3.04, 3.08], "As102": [-3.06, -3.14, 0.01], "In91": [-1.55, 4.32, -1.33]}}, "change of HSE06's formation energy in a cell of twice the area, eV": 0.05, "higher_forms_without_the_electronic_search": {"HSE06": [{"eV_higher": 0.09, "net_spin_moment_mu_B": 1, "new_bonds_angstrom": {"In92–In107": 3.2}}], "r²SCAN": [{"eV_higher": 0.07, "net_spin_moment_mu_B": 1}]}}, {"charge": "−1", "formation_energy_eV": {"HSE06": 3.45, "HISS": 4.23, "r²SCAN": 3.14}, "in_HSE06": {"net_spin_moment_mu_B": 0, "atoms": [{"atom": "Ga95", "bonds_angstrom": {"As83": 2.49, "As88": 2.493, "As103": 2.622, "In92": 2.878}, "bond_angles_degrees": [99.3, 100.0, 102.0, 104.2, 112.7, 138.3], "iao_charge": 0.0, "iao_charge_in_the_clean_stack": 0.11}, {"atom": "In107", "bonds_angstrom": {"P118": 2.574, "P115": 2.601, "As101": 2.78, "In112": 3.158}, "bond_angles_degrees": [97.7, 98.8, 101.0, 101.0, 108.0, 146.9], "iao_charge": 0.17, "iao_charge_in_the_clean_stack": 0.28}, {"atom": "In92", "bonds_angstrom": {"As84": 2.689, "As86": 2.702, "Ga95": 2.878}, "bond_angles_degrees": [103.2, 103.3, 108.2], "iao_charge": 0.17, "iao_charge_in_the_clean_stack": 0.25}, {"atom": "In112", "bonds_angstrom": {"P116": 2.574, "P120": 2.602, "As104": 2.79, "In107": 3.158}, "bond_angles_degrees": [98.0, 99.2, 100.5, 100.5, 107.5, 147.4], "iao_charge": 0.17, "iao_charge_in_the_clean_stack": 0.29}, {"atom": "As102", "bonds_angstrom": {"Ga94": 2.516, "In108": 2.615, "In110": 2.623}, "bond_angles_degrees": [99.9, 103.4, 104.8], "iao_charge": -0.26, "iao_charge_in_the_clean_stack": -0.22}], "distances_across_the_defect_angstrom": {"Ga95–In92": 2.88, "In107–In112": 3.16, "In107–In92": 3.55, "In92–In112": 3.6, "Ga95–In107": 4.05, "Ga95–In112": 4.09}, "new_bonds_angstrom": {"In92–Ga95": 2.88, "In107–In112": 3.16}, "broken_bonds_angstrom": {"In92–As102": 3.08}, "largest_move_of_a_host_atom_angstrom": {"within 5 Å": 0.94, "beyond": 0.15}, "localised_orbitals": [{"eV": 0.09, "spin": "both", "filling": 1.0, "share_on_the_near_atoms": 0.64, "largest_shares": {"Ga95": 0.1, "In112": 0.07, "In107": 0.07, "In92": 0.06}}, {"eV": 1.24, "spin": "both", "filling": 0.0, "share_on_the_near_atoms": 0.5, "largest_shares": {"In92": 0.14, "Ga95": 0.09, "In89": 0.04, "Ga94": 0.04}}, {"eV": 1.84, "spin": "both", "filling": 0.0, "share_on_the_near_atoms": 0.67, "largest_shares": {"In107": 0.17, "In112": 0.17, "As104": 0.07, "As101": 0.07}}], "included_correction_for_periodic_images_eV": 0.01, "near_atoms_angstrom": {"In92": [-0.91, -0.89, -1.41], "In107": [-1.24, 0.93, 1.63], "Ga95": [1.12, 1.13, -1.65], "In112": [0.99, -1.31, 1.63], "As103": [2.64, 2.58, -0.09], "As101": [-2.89, 2.57, 0.11], "As104": [2.65, -2.97, 0.12], "As102": [-2.85, -2.92, -0.14], "As84": [0.09, -2.93, -2.85], "As88": [2.81, -0.15, -2.97], "P115": [-0.09, 2.79, 3.03], "P120": [2.83, -0.14, 3.05], "As86": [-3.06, -0.11, -2.85], "As83": [0.04, 2.93, -2.98], "P118": [-3.04, -0.18, 3.1], "P116": [-0.13, -3.09, 3.12], "In91": [-1.53, 4.29, -1.37], "In110": [-4.43, -1.64, 1.51], "In108": [-1.6, -4.47, 1.56], "Ga94": [-4.41, -4.44, -1.38]}}, "change of HSE06's formation energy in a cell of twice the area, eV": 0.0, "higher_forms_without_the_electronic_search": {"HSE06": [{"eV_higher": 0.17, "net_spin_moment_mu_B": 0, "new_bonds_angstrom": {"In92–In112": 3.2, "Ga95–In107": 2.97}}], "r²SCAN": [{"eV_higher": 0.14, "net_spin_moment_mu_B": 0, "new_bonds_angstrom": {"In92–In112": 3.22, "Ga95–In107": 2.96}}, {"eV_higher": 0.21, "net_spin_moment_mu_B": 0, "new_bonds_angstrom": {"In92–In107": 3.13, "Ga95–In112": 3.0}}, {"eV_higher": 0.32, "net_spin_moment_mu_B": 0, "new_bonds_angstrom": {"In92–In107": 3.1, "In107–In112": 2.96}}]}}, {"charge": "−2", "formation_energy_eV": {"HSE06": 4.55, "HISS": 5.57, "r²SCAN": 3.98}, "in_HSE06": {"net_spin_moment_mu_B": 1, "atoms": [{"atom": "Ga95", "bonds_angstrom": {"As83": 2.551, "As88": 2.554, "As103": 2.65, "In92": 2.986}, "bond_angles_degrees": [96.5, 98.8, 101.2, 105.3, 106.5, 144.0], "iao_charge": -0.07, "iao_charge_in_the_clean_stack": 0.11}, {"atom": "In107", "bonds_angstrom": {"P118": 2.603, "P115": 2.622, "As101": 2.806, "In112": 3.054}, "bond_angles_degrees": [96.3, 97.0, 102.1, 102.2, 106.0, 148.4], "iao_charge": 0.17, "iao_charge_in_the_clean_stack": 0.28}, {"atom": "In92", "bonds_angstrom": {"As84": 2.72, "As86": 2.722, "As102": 2.874, "Ga95": 2.986}, "bond_angles_degrees": [89.8, 92.2, 98.7, 101.4, 103.9, 160.4], "iao_charge": 0.08, "iao_charge_in_the_clean_stack": 0.25}, {"atom": "In112", "bonds_angstrom": {"P116": 2.597, "P120": 2.61, "As104": 2.807, "In107": 3.054}, "bond_angles_degrees": [97.2, 98.2, 101.4, 102.2, 106.8, 147.0], "iao_charge": 0.17, "iao_charge_in_the_clean_stack": 0.29}], "distances_across_the_defect_angstrom": {"Ga95–In92": 2.99, "In107–In112": 3.05, "In107–In92": 3.47, "In92–In112": 3.57, "Ga95–In107": 3.76, "Ga95–In112": 3.85}, "new_bonds_angstrom": {"In92–Ga95": 2.99, "In107–In112": 3.05}, "largest_move_of_a_host_atom_angstrom": {"within 5 Å": 0.71, "beyond": 0.13}, "hirshfeld_spins": {"In92": 0.18, "Ga95": 0.11, "In89": 0.05, "Ga94": 0.04}, "hyperfine_couplings_MHz": [{"atom": "In92", "isotope": "In-115", "isotropic": 3364.7, "principal_values": [3327.0, 3340.9, 3426.1]}, {"atom": "Ga95", "isotope": "Ga-69", "isotropic": 1287.2, "principal_values": [1269.5, 1278.1, 1314.1]}, {"atom": "In89", "isotope": "In-115", "isotropic": 687.4, "principal_values": [672.7, 675.9, 713.6]}, {"atom": "Ga94", "isotope": "Ga-69", "isotropic": 469.4, "principal_values": [461.3, 464.1, 482.9]}], "localised_orbitals": [{"eV": 0.3, "spin": "up", "filling": 1.0, "share_on_the_near_atoms": 0.65, "largest_shares": {"Ga95": 0.12, "In112": 0.07, "In107": 0.07, "In92": 0.06}}, {"eV": 0.39, "spin": "down", "filling": 1.0, "share_on_the_near_atoms": 0.66, "largest_shares": {"Ga95": 0.13, "In112": 0.07, "In107": 0.07, "In92": 0.07}}, {"eV": 0.98, "spin": "up", "filling": 1.0, "share_on_the_near_atoms": 0.56, "largest_shares": {"In92": 0.17, "Ga95": 0.1, "In89": 0.05, "Ga94": 0.04}}, {"eV": 1.4, "spin": "down", "filling": 0.0, "share_on_the_near_atoms": 0.45, "largest_shares": {"In92": 0.13, "Ga95": 0.08, "In89": 0.04, "Ga94": 0.04}}, {"eV": 1.98, "spin": "up", "filling": 0.0, "share_on_the_near_atoms": 0.64, "largest_shares": {"In107": 0.15, "In112": 0.15, "As104": 0.07, "As101": 0.07}}, {"eV": 2.03, "spin": "down", "filling": 0.0, "share_on_the_near_atoms": 0.59, "largest_shares": {"In112": 0.14, "In107": 0.14, "As104": 0.06, "As101": 0.06}}], "included_correction_for_periodic_images_eV": 0.06, "near_atoms_angstrom": {"In92": [-1.09, -1.06, -1.27], "Ga95": [1.02, 1.05, -1.48], "In107": [-1.16, 0.91, 1.58], "In112": [1.01, -1.24, 1.62], "As103": [2.66, 2.59, -0.08], "As101": [-2.87, 2.56, 0.09], "As104": [2.64, -2.96, 0.11], "As88": [2.76, -0.13, -2.93], "As84": [0.05, -2.94, -2.86], "As83": [0.06, 2.89, -2.95], "P115": [-0.07, 2.81, 3.03], "As102": [-2.9, -2.97, -0.12], "P120": [2.87, -0.12, 3.06], "As86": [-3.08, -0.14, -2.87], "P118": [-3.01, -0.16, 3.07], "P116": [-0.1, -3.06, 3.1], "In91": [-1.52, 4.28, -1.39]}}, "change of HSE06's formation energy in a cell of twice the area, eV": 0.18, "higher_forms_without_the_electronic_search": {"HSE06": [{"eV_higher": 0.14, "net_spin_moment_mu_B": 1, "new_bonds_angstrom": {"In92–In107": 3.05, "Ga95–In107": 2.85, "In107–In112": 3.08}, "broken_bonds_angstrom": {"In107–P118": 3.01}}], "r²SCAN": [{"eV_higher": 0.1, "net_spin_moment_mu_B": 1, "new_bonds_angstrom": {"In92–In107": 3.04, "Ga95–In107": 2.84, "In107–In112": 3.07}, "broken_bonds_angstrom": {"In107–P118": 3.0}}]}}, {"charge": "−3", "formation_energy_eV": {"HSE06": 5.79, "HISS": 7.0, "r²SCAN": 4.93}, "in_HSE06": {"net_spin_moment_mu_B": 0, "atoms": [{"atom": "Ga95", "bonds_angstrom": {"As103": 2.532, "As83": 2.539, "As88": 2.616, "In107": 2.789}, "bond_angles_degrees": [100.3, 101.2, 103.0, 106.7, 113.3, 130.0], "iao_charge": -0.05, "iao_charge_in_the_clean_stack": 0.11}, {"atom": "In107", "bonds_angstrom": {"Ga95": 2.789, "In112": 2.865, "In92": 2.879, "As101": 2.975}, "bond_angles_degrees": [83.2, 86.3, 90.7, 92.6, 96.5, 172.5], "iao_charge": 0.0, "iao_charge_in_the_clean_stack": 0.28}, {"atom": "In92", "bonds_angstrom": {"As102": 2.672, "As86": 2.684, "As84": 2.731, "In107": 2.879}, "bond_angles_degrees": [99.5, 101.6, 102.8, 109.7, 110.7, 129.3], "iao_charge": 0.07, "iao_charge_in_the_clean_stack": 0.25}, {"atom": "In112", "bonds_angstrom": {"P116": 2.588, "P120": 2.59, "As104": 2.751, "In107": 2.865}, "bond_angles_degrees": [99.6, 102.4, 107.3, 109.6, 110.4, 126.8], "iao_charge": 0.15, "iao_charge_in_the_clean_stack": 0.29}, {"atom": "P115", "bonds_angstrom": {"In127": 2.54, "In111": 2.549, "In123": 2.554}, "bond_angles_degrees": [103.8, 103.9, 104.9], "iao_charge": -0.33, "iao_charge_in_the_clean_stack": -0.32}, {"atom": "P118", "bonds_angstrom": {"In124": 2.527, "In110": 2.546, "In125": 2.548}, "bond_angles_degrees": [102.9, 103.6, 105.3], "iao_charge": -0.34, "iao_charge_in_the_clean_stack": -0.32}], "distances_across_the_defect_angstrom": {"Ga95–In107": 2.79, "In107–In112": 2.87, "In107–In92": 2.88, "Ga95–In92": 3.76, "In92–In112": 3.93, "Ga95–In112": 4.02}, "new_bonds_angstrom": {"In92–In107": 2.88, "Ga95–In107": 2.79, "In107–In112": 2.87}, "broken_bonds_angstrom": {"In107–P115": 2.95, "In107–P118": 3.06}, "largest_move_of_a_host_atom_angstrom": {"within 5 Å": 1.41, "beyond": 0.23}, "localised_orbitals": [{"eV": 0.65, "spin": "both", "filling": 1.0, "share_on_the_near_atoms": 0.65, "largest_shares": {"Ga95": 0.18, "In107": 0.1, "In92": 0.06, "As103": 0.05}}, {"eV": 0.91, "spin": "both", "filling": 1.0, "share_on_the_near_atoms": 0.68, "largest_shares": {"In92": 0.15, "In112": 0.12, "In107": 0.11, "As86": 0.06}}], "included_correction_for_periodic_images_eV": 0.17, "near_atoms_angstrom": {"In107": [-0.67, 0.64, 0.8], "Ga95": [1.08, 1.41, -1.23], "In92": [-1.53, -1.3, -1.15], "In112": [1.18, -1.35, 1.7], "As88": [2.62, -0.05, -2.77], "As101": [-2.86, 2.53, 0.08], "P115": [-0.11, 2.66, 2.86], "As103": [2.83, 2.76, 0.0], "As84": [-0.03, -2.9, -2.77], "P118": [-2.81, -0.05, 2.88], "As104": [2.7, -3.02, 0.12], "As83": [0.03, 2.97, -2.94], "P120": [2.98, -0.14, 3.12], "As86": [-3.18, -0.14, -2.92], "As102": [-3.08, -3.15, -0.01], "P116": [-0.06, -3.11, 3.12], "In111": [1.42, 4.27, 1.61], "In91": [-1.6, 4.31, -1.38], "In127": [1.43, 1.39, 4.43], "In110": [-4.41, -1.57, 1.6], "In124": [-1.58, -1.58, 4.48], "In123": [-1.45, 4.19, 4.42], "In125": [-4.36, 1.27, 4.4]}}, "change of HSE06's formation energy in a cell of twice the area, eV": 0.24}], "charges_tried_and_not_held": {"r²SCAN": {"−4": "an electron lay in the stack's own empty states, wholly or in part"}}, "agreement_of_the_functionals": {"formation_energies_of_one_sign": "7 of 7"}, "run_times": ["r²SCAN relaxation in our DFT code, 31 runs (191 to 192 atoms): 85 to 1,488 s each on 16 vCPUs (AMD EPYC, AMD EPYC 9755, Intel Xeon, Intel Xeon 6975P-C).", "search of the defect's forms with the learned potential PET-MAD, 2 runs (191 atoms): 167 to 175 s each on 16 vCPUs (AMD EPYC, Intel Xeon).", "r²SCAN single point with a search for lower states in our DFT code, 8 runs (191 to 192 atoms): 123 to 374 s each on 32 vCPUs (AMD EPYC, Intel Xeon).", "r²SCAN rough single points on the proposed forms in our DFT code, 6 runs (191 atoms): 160 to 618 s each on 16 vCPUs (AMD EPYC, Intel Xeon).", "r²SCAN relaxation in our DFT code, 23 runs (191 atoms): 198 to 1,430 s each on 32 vCPUs (AMD EPYC, AMD EPYC 9755, Intel Xeon).", "relaxations with a learned potential, and not DFT, 14 runs (191 atoms): 4 to 12 s each on one shared H100.", "HSE06 relaxation in our DFT code, 13 runs (191 to 192 atoms): 271 to 2,275 s each on 32 vCPUs (AMD EPYC, Intel Xeon).", "HSE06 single point with a search for lower states in our DFT code (192 atoms): 58 s on one H200.", "HSE06 single point with a search for lower states in our DFT code, 17 runs (191 atoms): 58 to 78 s each on one H100.", "HISS single point with a search for lower states in our DFT code, 8 runs (191 to 192 atoms): 76 to 101 s each on one H100.", "TASK single point with a search for lower states in our DFT code, 7 runs (191 atoms): 17 to 27 s each on one H100.", "TASK single point with a search for lower states in our DFT code (192 atoms): 143 s on 32 vCPUs (AMD EPYC).", "HSE06 relaxation in our DFT code, 8 runs (383 to 384 atoms): 61 to 189 s each on one H100."]}